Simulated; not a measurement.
{"formula": "Sc3MoO7", "space_group": "C222_1", "property": "electric field gradients and quadrupole couplings", "method": {"name": "r²SCAN+U (U = 2.7 eV on Mo)", "program": "dft", "known_error": "In our tests on 74 crystals, none a known magnet or with a U, 83 quadrupole couplings lay typically 10% from the measured ones, but small ones can be far off, and in four salts with nearly degenerate d orbitals Fe's Mössbauer splittings were mostly 1.6 to 3 times too large."}, "notes": ["The gradients are for atoms at rest. Vzz is the tensor's principal value of largest size. A coupling is the size of eQVzz/h, for the isotope's tabulated quadrupole moment Q (Stone, IAEA, INDC(NDS)-0833, 2021). A site's number counts its element's sites in the structure's order.", "The gradients are those of the magnetic state, whose order, uneven filling of the orbitals or slight distortion can give a site a gradient or an asymmetry that the structure's symmetry forbids. Where it makes a site's atoms differ, the largest is given. An NQR line leaves out the hyperfine field of that order, which would split it.", "The remaining notes are on the crystal's structure and ground state.", "The gap in r²SCAN+U may be too narrow, but a U on Mo or W can also open a gap in a crystal that is really a metal.", "r²SCAN+U can choose the wrong magnetic order, or give one to a crystal that really has none.", "A U can give moments to a compound with one d electron that really has none, as it does the metal SrVO₃, and VO₂, whose ions really pair."], "caution": "Some of these results are doubtful; see the notes after them.", "values": {"sites": {"Sc1": {"Vzz_1e21_V_per_m2": 4.32, "asymmetry": 0.4, "Vzz_axis": "along a", "isotope": "45Sc", "quadrupole_coupling_size_MHz": 23.0, "highest_NQR_line_MHz": 4.84}, "Sc2": {"Vzz_1e21_V_per_m2": -2.58, "asymmetry": 0.43, "Vzz_axis": "towards a neighbouring O", "isotope": "45Sc", "quadrupole_coupling_size_MHz": 13.7, "highest_NQR_line_MHz": 2.88}, "Mo": {"Vzz_1e21_V_per_m2": -9.92, "asymmetry": 0.63, "isotope": "95Mo", "quadrupole_coupling_size_MHz": 5.28, "highest_NQR_line_MHz": 1.48}, "O1": {"Vzz_1e21_V_per_m2": -0.8, "asymmetry": 0.75, "isotope": "17O", "quadrupole_coupling_size_MHz": 0.497, "highest_NQR_line_MHz": 0.137}, "O2": {"Vzz_1e21_V_per_m2": -1.26, "asymmetry": 0.98, "isotope": "17O", "quadrupole_coupling_size_MHz": 0.779, "highest_NQR_line_MHz": 0.207}, "O3": {"Vzz_1e21_V_per_m2": -2.08, "asymmetry": 0.9, "isotope": "17O", "quadrupole_coupling_size_MHz": 1.29, "highest_NQR_line_MHz": 0.347}, "O4": {"Vzz_1e21_V_per_m2": 0.91, "asymmetry": 0.59, "isotope": "17O", "quadrupole_coupling_size_MHz": 0.562, "highest_NQR_line_MHz": 0.159}, "O5": {"Vzz_1e21_V_per_m2": 0.98, "asymmetry": 1.0, "isotope": "17O", "quadrupole_coupling_size_MHz": 0.61, "highest_NQR_line_MHz": 0.161}}}, "structure": {"cell": {"a": 7.177, "b": 9.969, "c": 7.013}, "sites": [["Sc", "4a", 0.0437, 0, 0], ["Sc", "8c", 0.2298, 0.2653, 0.7571], ["Mo", "4a", 0.5055, 0, 0], ["O", "4b", 0, 0.1299, 0.25], ["O", "4b", 0, 0.5872, 0.25], ["O", "4b", 0, 0.8596, 0.25], ["O", "8c", 0.188, 0.3685, 0.0436], ["O", "8c", 0.2114, 0.3763, 0.4702]], "relaxed_in": "r²SCAN+U (U = 2.7 eV on Mo)", "starting_structure": "a calculated one from the Alexandria database"}, "ground_state": {"method": "r²SCAN+U", "program": "dft", "energy_above_hull_meV_per_atom": 78, "magnetic_order": "ferromagnetic", "kind_of_order_is_decided_in_this_method": false}, "notes_on_the_results": {"notes": ["Where the asymmetry is near 1, Vzz's sign and axis say little.", "The remaining notes are on the crystal's structure and ground state.", "The magnetic order is undecided, since the lowest states are too close to rank with confidence.", "The gap depends on the order: in r²SCAN+U and on the same k-points, another state, with opposed spins and no net moment, has a gap that is 0.27 eV wider.", "The electrons with a U may settle in several states, and this is the lowest that a search found in this cell."]}, "run_times": {"this_property": ["r²SCAN+U single point with electric field gradients (22 atoms, 6×6×6 k-mesh, spin-polarised): 48 s on 16 vCPUs (AMD EPYC)."]}}